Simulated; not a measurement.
{"formula": "Cu3Au5", "space_group": "P4/mmm", "property": "electric field gradients and quadrupole couplings", "method": {"name": "r²SCAN", "program": "dft", "known_error": "These runs use's own PAW data, which differ from the ground state's."}, "notes": ["The gradients are for atoms at rest. Vzz is the tensor's principal value of largest size. A coupling is the size of eQVzz/h, for the isotope's tabulated quadrupole moment Q (Stone, IAEA, INDC(NDS)-0833, 2021). A site's number counts its element's sites in the structure's order.", "Spin–orbit coupling is left out, which can move the gradients at and beside Au. In our tests it moved some heavy elements' by next to nothing, and Bi's in Bi₂Se₃ by over half."], "caution": "Some of these results are doubtful; see the notes after them.", "structure": {"cell": {"a": 2.848, "c": 15.102}, "sites": [["Cu", "1a", 0, 0, 0], ["Cu", "2h", 0.5, 0.5, 0.3808], ["Au", "1b", 0, 0, 0.5], ["Au", "2g", 0, 0, 0.2634], ["Au", "2h", 0.5, 0.5, 0.1176]], "relaxed_in": "r²SCAN", "starting_structure": "a calculated one from the Alexandria database"}, "values": {"sites": {"Cu1": {"Vzz_1e21_V_per_m2": -0.71, "asymmetry": 0.0, "isotope": "63Cu", "quadrupole_coupling_size_MHz": 3.78, "highest_NQR_line_MHz": 1.89}, "Cu2": {"Vzz_1e21_V_per_m2": -0.83, "asymmetry": 0.0, "isotope": "63Cu", "quadrupole_coupling_size_MHz": 4.39, "highest_NQR_line_MHz": 2.2}, "Au1": {"Vzz_1e21_V_per_m2": 7.24, "asymmetry": 0.0, "Vzz_axis": "along c", "isotope": "197Au", "quadrupole_coupling_size_MHz": 95.7, "highest_NQR_line_MHz": 47.9}, "Au2": {"Vzz_1e21_V_per_m2": 4.32, "asymmetry": 0.0, "Vzz_axis": "along c", "isotope": "197Au", "quadrupole_coupling_size_MHz": 57.1, "highest_NQR_line_MHz": 28.5}, "Au3": {"Vzz_1e21_V_per_m2": 4.5, "asymmetry": 0.0, "Vzz_axis": "along c", "isotope": "197Au", "quadrupole_coupling_size_MHz": 59.6, "highest_NQR_line_MHz": 29.8}}}, "ground_state": {"method": "r²SCAN", "program": "dft", "energy_above_hull_meV_per_atom": 0, "magnetic_order": "none"}, "notes_on_the_results": {"notes": ["At Au1, a coarser mesh of k-points changes the gradient by 8%.", "By Löwdin's projections in the DFT code, Au1's d orbitals hold 9.76 electrons, and dxy + dx²−y² − (dxz + dyz)/2 − dz² is −0.02, with z along the axis of Vzz; Au2's d orbitals hold 9.77 electrons, and dxy + dx²−y² − (dxz + dyz)/2 − dz² is −0.01, with z along the axis of Vzz; Au3's d orbitals hold 9.77 electrons, and dxy + dx²−y² − (dxz + dyz)/2 − dz² is −0.01, with z along the axis of Vzz. These counts move charge from anions to cations, so they compare only between sites with like neighbours, and to about 0.03 electron. A positive imbalance makes Vzz more positive, but uneven p orbitals, which aren't counted, often outweigh it.", "The gradient at Au1, Au2 and Au3 is less sure than the known error says. Those of linear gold(I) were 11 to 38% too small, and those of square-planar gold(III) up to 1.9 mm/s off, most of all where the measured one is near zero.", "At Cu1 and Cu2, a coarser mesh of k-points may change the gradient by up to a quarter, or by 0.04 × 10²¹ V/m² where it is small."]}, "run_times": {"this_property": ["r²SCAN single point with electric field gradients (8 atoms, 3,200 k-points): 99 s on 4 vCPUs (Intel Xeon).", "r²SCAN single point with electric field gradients on a coarser k-mesh as a check (8 atoms, 1,452 k-points): 32 s on 4 vCPUs (Intel Xeon).", "r²SCAN single point (8 atoms, 864 k-points): 29 s on 4 vCPUs (AMD EPYC).", "Together these used 11 vCPU-minutes."]}}